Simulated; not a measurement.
{"formula": "UO2I", "space_group": "Cmcm", "property": "orbital make-up of the electronic states", "method": {"name": "r²SCAN+rVV10, with Löwdin's projections of the states", "program": "our DFT code", "known_error": "In our tests on 61 crystals, our DFT code and VASP agreed within 0.05 eV on a centre and 1 point on a share nine times in ten, but another choice of orbitals often changes a share by 10 to 60% of itself, and typically moves a centre by 0.1 eV, or by 0.3 for an early metal's d and 0.7 for a metal's p."}, "notes": ["Our DFT code projects the states on free atoms' orbitals, made orthogonal by Löwdin's method, and our own script averages over energy, so counts and shares are approximate.", "A shell's centre is the mean energy of the middle 80% of its filled states, over all its element's atoms, and its marks are the means around their 10% and 90% points. Its count includes its share of the bonds, so a formally empty shell has one too.", "What a shell has below the lowest energy that is counted, as in the 2s bands of N, O and F, is left out, so its count can be short.", "Energies are from the valence-band top, and states are counted down to −12 eV. A shell may have gaps between its marks, so its centre is a mean and needn't be a level. Weight in a distant band can pull a mark far out, and the centre too.", "In reality the 5f states of U are much changed by spin–orbit coupling and by correlation, which are left out, so their figures are only a rough guide.", "The shares of the highest filled and the lowest empty state are means over any states that are degenerate with them. Those within 0.3 eV can differ, since a flatter band nearby can outweigh that state.", "The rest of the states lies in shells that aren't named, such as most elements' outer s, or in no orbital, as between the atoms. Most metals' empty p shells aren't projected on, so their neighbours' counts and shares take in part of that weight.", "The d shell of U is wide enough to take in part of the neighbours' states, so its weight in the filled states can be too high.", "These states are calculated without spin–orbit coupling, which would split I 5p.", "The remaining notes are on the crystal's structure and ground state.", "A partly filled 5f shell has several states in r²SCAN, and a calculation can end in one that is up to 0.1 eV per atom above the lowest, with another gap and another ranking of the magnetic orders.", "The ground state's moments on uranium are the spins alone, without the orbital moments that spin–orbit coupling brings. The real moments on uranium, and their order, may be quite different, or they may vanish.", "r²SCAN puts the filled 5f levels of uranium too high and the empty ones too low, so the real gap may be much wider than r²SCAN's, as it was by 1.5 to 2 eV in our tests of three dioxides.", "With spin–orbit coupling a gap in r²SCAN+rVV10 is usually too narrow, so it needn't be nearer the real one than the gap without.", "r²SCAN+rVV10 can choose the wrong magnetic order, or give one to a crystal that really has none."], "caution": "The crystal's structure or ground state is in some doubt; see the notes after the results.", "structure": {"cell": {"a": 4.123, "b": 21.854, "c": 4.074}, "sites": [["U", "4c", 0, 0.0701, 0.25], ["O", "4c", 0, 0.5701, 0.25], ["O", "4c", 0, 0.9665, 0.25], ["I", "4c", 0, 0.8188, 0.25]], "relaxed_in": "r²SCAN+rVV10", "starting_structure": "a guess, made by putting other elements into another crystal's structure, and relaxing or resizing it with learned potentials"}, "values": {"filled_shells": {"U 6d": {"electrons_per_atom": 1.7, "centre_eV": -4.7, "lower_mark_eV": -7.3, "upper_mark_eV": -2.0}, "U 5f": {"electrons_per_atom": 2.6, "centre_eV": -2.15, "lower_mark_eV": -4.8, "upper_mark_eV": -0.2}, "O 2p": {"electrons_per_atom": 4.5, "centre_eV": -4.2, "lower_mark_eV": -5.7, "upper_mark_eV": -2.8}, "I 5p": {"electrons_per_atom": 5.1, "centre_eV": -1.6, "lower_mark_eV": -2.8, "upper_mark_eV": -0.6}}, "shares_within_0.3_eV_of_the_valence_band_top_percent": {"U 5f": 72, "I 5p": 24, "O 2p": 2, "U 6d": 1, "the rest": 1}, "shares_within_0.3_eV_of_the_conduction_band_bottom_percent": {"U 5f": 88, "I 5p": 4, "O 2p": 4, "U 6d": 3, "the rest": 1}, "shares_of_the_highest_filled_state_percent": {"I 5p": 55, "U 5f": 42, "O 2p": 1, "U 6d": 1}, "shares_of_the_lowest_empty_state_percent": {"U 5f": 89, "I 5p": 7, "O 2p": 2, "U 6d": 1, "the rest": 1}}, "ground_state": {"method": "r²SCAN+rVV10", "program": "our DFT code", "energy_above_hull_meV_per_atom": 0, "magnetic_order": "antiferromagnetic"}, "notes_on_the_results": {"notes": ["The remaining notes are on the crystal's structure and ground state.", "In its magnetic order, a distortion shifts atoms by up to 0.05 Å, which is averaged out in the structure that is given."]}, "run_times": {"this_property": ["Our DFT code, r²SCAN+rVV10 single point with density of states (16 atoms, 75 k-points, 500-point k-mesh for the density of states, spin-polarised): 3.3 min on 16 vCPUs (Intel Xeon)."]}}